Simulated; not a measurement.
{"formula": "Y2PdTe", "space_group": "R3m", "property": "orbital make-up of the electronic states", "method": {"name": "r²SCAN+rVV10, with Löwdin's projections of the states", "program": "our DFT code", "known_error": "In our tests on 61 crystals, our DFT code and VASP agreed within 0.05 eV on a centre and 1 point on a share nine times in ten, but another choice of orbitals often changes a share by 10 to 60% of itself, and typically moves a centre by 0.1 eV, or by 0.3 for an early metal's d and 0.7 for a metal's p."}, "notes": ["Our DFT code projects the states on free atoms' orbitals, made orthogonal by Löwdin's method, and our own script averages over energy, so counts and shares are approximate.", "A shell's centre is the mean energy of the middle 80% of its filled states, over all its element's atoms, and its marks are the means around their 10% and 90% points. Its count includes its share of the bonds, so a formally empty shell has one too.", "Energies are from the Fermi level, and states are counted down to −12 eV, or −17 for Y 4d, Te 5s and Te 5p. A shell may have gaps between its marks, so its centre is a mean and needn't be a level. Weight in a distant band can pull a mark far out, and the centre too.", "Densities of states are of both spins, and are converged to about 5%, except beside narrow peaks and in dips. Those at the Fermi level are averaged over about 0.1 eV, so beside a steep edge they take in its tail.", "The rest of the states lies in shells that aren't named, such as most elements' outer s, or in no orbital, as between the atoms. Most metals' empty p shells aren't projected on, so their neighbours' counts and shares take in part of that weight.", "The d shell of Y is wide enough to take in part of the neighbours' states, so its weight in the filled states and at the Fermi level can be too high.", "These states are calculated without spin–orbit coupling, which would split Te 5p."], "structure": {"cell": {"a": 4.166, "c": 21.565}, "sites": [["Y", "3a", 0, 0, 0], ["Y", "3a", 0, 0, 0.1933], ["Pd", "3a", 0, 0, 0.5955], ["Te", "3a", 0, 0, 0.4298]], "relaxed_in": "r²SCAN+rVV10", "starting_structure": "a calculated one from the Alexandria database"}, "values": {"filled_shells": {"Y 4d": {"electrons_per_atom": 1.9, "centre_eV": -2.63, "lower_mark_eV": -5.9, "upper_mark_eV": -0.4}, "Pd 4d": {"electrons_per_atom": 9.3, "centre_eV": -3.81, "lower_mark_eV": -4.3, "upper_mark_eV": -3.2}, "Te 5s": {"electrons_per_atom": 1.7, "centre_eV": -12.07, "lower_mark_eV": -12.4, "upper_mark_eV": -10.7}, "Te 5p": {"electrons_per_atom": 4.6, "centre_eV": -3.67, "lower_mark_eV": -5.0, "upper_mark_eV": -2.2}}, "states_at_the_fermi_level_per_eV_per_atom": 0.32, "mean_states_per_eV_per_atom_in_ranges_from_the_fermi_level": {"−1.5 to 0 eV": 0.33, "−0.3 to 0 eV": 0.26, "0 to 0.3 eV": 0.5, "0 to 1.5 eV": 0.89}, "shares_at_the_fermi_level_percent": {"Y 4d": 72, "Pd 4d": 5, "Te 5p": 4, "the rest": 18}, "states_at_the_fermi_level_per_eV_per_atom_of_its_element": {"Y 4d": 0.47, "Pd 4d": 0.061, "Te 5s": 0.004, "Te 5p": 0.056}}, "ground_state": {"method": "r²SCAN+rVV10", "program": "our DFT code", "energy_above_hull_meV_per_atom": 73, "magnetic_order": "none"}, "notes_on_the_results": {"notes": ["Within 1.5 eV of the Fermi level the density of states, per eV and atom and averaged over about 0.1 eV, is highest (1.31) at +1.00 eV. Within 1.5 eV of the Fermi level it is lowest (0.004) at the lower end of that range."]}, "run_times": {"this_property": ["Our DFT code, r²SCAN+rVV10 single point with density of states (4 atoms, 10×10×10 k-mesh, 18×18×18 k-mesh for the density of states): 25 s on 16 vCPUs (Intel Xeon)."]}}